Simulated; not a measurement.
{"formula": "V2O5", "space_group": "C2/m", "property": "spin–orbit splittings at the band edges", "method": {"name": "r²SCAN with spin–orbit coupling", "program": "dft", "known_error": "In our tests on 11 semiconductors with no atom heavier than tellurium, r²SCAN's split-off energies were typically 5% under the measured ones (in Carrier and Wei, arXiv:cond-mat/0403409), while its gaps are usually too narrow, and its spin splittings have had only one test against measurement (Sakano et al., arXiv:1205.3005)."}, "notes": ["The bands, and so the gap, were made self-consistent with spin–orbit coupling, with no atom moved.", "The crystal has an inversion, which with time reversal keeps every level twofold, so no band's spins are split.", "Coordinates of k are in the reciprocal axes of the conventional cell.", "The remaining notes are on the crystal's structure and ground state.", "The gap in r²SCAN is typically 20 to 30% too narrow, by our tests."], "caution": "The crystal's structure or ground state is in some doubt; see the notes after the results.", "values": {"r²SCAN_gap_without_the_coupling_eV": 1.78, "r²SCAN_gap_with_the_coupling_eV": 1.77, "valence_top_at": "near k = (0.02, 0.44, −0.5)", "conduction_bottom_at": "zone-boundary point k = (1, 0, 0)", "valence_spin_splitting_meV": 0, "valence_spin_splitting_coefficient_α_eV_Å": 0, "conduction_spin_splitting_meV": 0, "conduction_spin_splitting_coefficient_α_eV_Å": 0}, "measured": ["Measured on V2O5 (orthorhombic layered (Pmmn)): optical gap 2.38 eV (optical reflectance).", "Measured on V2O5 (orthorhombic Pmmn): optical gap 2.11 eV (powder, 300 K, UV-vis diffuse reflectance).", "Measured on V2O5 (phase not stated): optical gap 2.2 eV (undoped)."], "structure": {"cell": {"a": 15.451, "b": 3.565, "c": 10.154, "beta": 110.54}, "sites": [["V", "4i", 0.1171, 0, 0.1145], ["V", "4i", 0.2907, 0, 0.414], ["V", "4i", 0.3398, 0, 0.1114], ["O", "2a", 0, 0, 0], ["O", "4i", 0.1123, 0, 0.2672], ["O", "4i", 0.1825, 0, 0.9438], ["O", "4i", 0.2439, 0, 0.5744], ["O", "4i", 0.2672, 0, 0.2235], ["O", "4i", 0.3637, 0, 0.9258], ["O", "4i", 0.3978, 0, 0.4792], ["O", "4i", 0.4404, 0, 0.2202]], "relaxed_in": "r²SCAN", "starting_structure": "a calculated one from the Materials Project"}, "ground_state": {"method": "r²SCAN", "program": "dft", "energy_above_hull_meV_per_atom": 35, "magnetic_order": "none"}, "notes_on_the_results": {"notes": ["Without the coupling, neither edge is a threefold level that lies clear of the other bands, so no split-off energy is given.", "The remaining notes are on the crystal's structure and ground state.", "The crystal lies 35 meV per atom above another structure of this formula, one from our own calculations in space group P4/n.", "Another structure of this formula, a measured one (COD 2020756) in space group Pmmn, lies 23 meV per atom below the crystal."]}, "run_times": {"this_property": ["r²SCAN+SOC single point with band energies (21 atoms, 60 k-points, with a search for the band edges over many further k-points): 20 s on 16 vCPUs (AMD EPYC)."]}}